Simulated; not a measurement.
{"formula": "HfTi5C4", "space_group": "C2/m", "property": "Bader charges", "method": {"name": "r²SCAN, with Bader's analysis of the density", "program": "our DFT code", "known_error": "In our tests on over 100 crystals, our DFT code's and VASP's mean charges of an element differed by 0.01 e in the median, and by about 0.3 e at most, in perchlorates, where our DFT code's match a calculation with all the electrons."}, "notes": ["Sites are numbered by element in the order of the structure's list, and are given only where an element's atoms differ by 0.05 e or more.", "A Bader charge is not an oxidation state: in a salt it's usually smaller, and in an alloy it also counts how the atoms share the space.", "Our own script averages the atoms' charges, and gives any maximum of the density on a bond between two like atoms of a non-metal or metalloid to those atoms.", "Electrons between the atoms, as in an electride, count as an atom's unless the density has a maximum there.", "The values leave out spin–orbit coupling."], "values": {"mean_charges_e": {"Hf": 1.95, "Ti": 1.3, "C": -2.11}, "charges_of_unlike_sites_e": {"Ti1": 1.32, "Ti2": 1.45, "Ti3": 1.15}, "mean_basin_volumes_Å3": {"Hf": 10.6, "Ti": 12.1, "C": 13.9}}, "structure": {"cell": {"a": 13.464, "b": 3.132, "c": 6.217, "beta": 104.72}, "sites": [["Hf", "2a", 0, 0, 0], ["Ti", "2c", 0, 0, 0.5], ["Ti", "4i", 0.334, 0, 0.1443], ["Ti", "4i", 0.3346, 0, 0.6784], ["C", "4i", 0.1738, 0, 0.098], ["C", "4i", 0.4971, 0, 0.7349]], "relaxed_in": "r²SCAN", "starting_structure": "a calculated one from the Alexandria database"}, "ground_state": {"method": "r²SCAN", "program": "our DFT code", "energy_above_hull_meV_per_atom": 94, "magnetic_order": "none"}, "run_times": {"this_property": ["Our DFT code, r²SCAN single point with Bader charges (10 atoms, 756 k-points): 11 s on 16 vCPUs (AMD EPYC)."]}}